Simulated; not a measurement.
{"formula": "Y4Ru2Ag", "space_group": "R-3m", "property": "orbital make-up of the electronic states", "method": {"name": "r²SCAN, with Löwdin's projections of the states", "program": "our DFT code", "known_error": "In our tests on 61 crystals, our DFT code and VASP agreed within 0.05 eV on a centre and 1 point on a share nine times in ten, but another choice of orbitals often changes a share by 10 to 60% of itself, and typically moves a centre by 0.1 eV, or by 0.3 for an early metal's d and 0.7 for a metal's p."}, "notes": ["Our DFT code projects the states on free atoms' orbitals, made orthogonal by Löwdin's method, and our own script averages over energy, so counts and shares are approximate.", "A shell's centre is the mean energy of the middle 80% of its filled states, over all its element's atoms, and its marks are the means around their 10% and 90% points. Its count includes its share of the bonds, so a formally empty shell has one too.", "Energies are from the Fermi level, and states are counted down to −12 eV, or −17 for Y 4d. A shell may have gaps between its marks, so its centre is a mean and needn't be a level. Weight in a distant band can pull a mark far out, and the centre too.", "Densities of states are of both spins, and are converged to about 5%, except beside narrow peaks and in dips. Those at the Fermi level are averaged over about 0.1 eV, so beside a steep edge they take in its tail.", "The rest of the states lies in shells that aren't named, such as most elements' outer s, or in no orbital, as between the atoms. Most metals' empty p shells aren't projected on, so their neighbours' counts and shares take in part of that weight.", "The d shell of Y is wide enough to take in part of the neighbours' states, so its weight in the filled states and at the Fermi level can be too high."], "values": {"filled_shells": {"Y 4d": {"electrons_per_atom": 2.0, "centre_eV": -1.74, "lower_mark_eV": -3.7, "upper_mark_eV": -0.4}, "Ru 4d": {"electrons_per_atom": 7.6, "centre_eV": -1.65, "lower_mark_eV": -2.4, "upper_mark_eV": -1.1}, "Ag 4d": {"electrons_per_atom": 9.7, "centre_eV": -5.51, "lower_mark_eV": -5.6, "upper_mark_eV": -5.1}}, "states_at_the_fermi_level_per_eV_per_atom": 0.51, "mean_states_per_eV_per_atom_in_ranges_from_the_fermi_level": {"−1.5 to 0 eV": 0.83, "−0.3 to 0 eV": 0.39, "0 to 0.3 eV": 0.55, "0 to 1.5 eV": 0.68}, "shares_at_the_fermi_level_percent": {"Y 4d": 62, "Ru 4d": 15, "Ag 4d": 1, "the rest": 23}, "states_at_the_fermi_level_per_eV_per_atom_of_its_element": {"Y 4d": 0.56, "Ru 4d": 0.26, "Ag 4d": 0.02}}, "structure": {"cell": {"a": 4.891, "c": 23.433}, "sites": [["Y", "6c", 0, 0, 0.1294], ["Y", "6c", 0, 0, 0.3804], ["Ru", "6c", 0, 0, 0.2523], ["Ag", "3a", 0, 0, 0]], "relaxed_in": "r²SCAN", "starting_structure": "a calculated one from the Alexandria database"}, "ground_state": {"method": "r²SCAN", "program": "our DFT code", "energy_above_hull_meV_per_atom": 64, "magnetic_order": "none"}, "notes_on_the_results": {"notes": ["Within 1.5 eV of the Fermi level the density of states, per eV and atom and averaged over about 0.1 eV, is highest (3.93) at the lower end of that range. Within 1.5 eV of the Fermi level it is lowest (0.34) at −0.25 eV."]}, "run_times": {"this_property": ["Our DFT code, r²SCAN single point with density of states (7 atoms, 9×9×9 k-mesh, 16×16×16 k-mesh for the density of states): 23 s on 16 vCPUs (AMD EPYC)."]}}